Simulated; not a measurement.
{"formula": "Mn2Si", "space_group": "I4/mmm", "property": "orbital make-up of the electronic states", "method": {"name": "r²SCAN, with Löwdin's projections of the states", "program": "our DFT code", "known_error": "In our tests on 61 crystals, our DFT code and VASP agreed within 0.05 eV on a centre and 1 point on a share nine times in ten, but another choice of orbitals often changes a share by 10 to 60% of itself, and typically moves a centre by 0.1 eV, or by 0.3 for an early metal's d and 0.7 for a metal's p."}, "notes": ["Our DFT code projects the states on free atoms' orbitals, made orthogonal by Löwdin's method, and our own script averages over energy, so counts and shares are approximate.", "A shell's centre is the mean energy of the middle 80% of its filled states, over all its element's atoms, and its marks are the means around their 10% and 90% points. Its count includes its share of the bonds, so a formally empty shell has one too.", "Energies are from the Fermi level, and states are counted down to −12 eV, or −17 for Si 3p. A shell may have gaps between its marks, so its centre is a mean and needn't be a level. Weight in a distant band can pull a mark far out, and the centre too.", "Densities of states are of both spins, and are converged to about 5%, except beside narrow peaks and in dips. Those at the Fermi level are averaged over about 0.1 eV, so beside a steep edge they take in its tail.", "The rest of the states lies in shells that aren't named, such as most elements' outer s, or in no orbital, as between the atoms. Most metals' empty p shells aren't projected on, so their neighbours' counts and shares take in part of that weight.", "The remaining notes are on the crystal's structure and ground state.", "r²SCAN can give a metal moments that are too large, or that the real one lacks, and can choose the wrong order."], "caution": "The crystal's structure or ground state is in some doubt; see the notes after the results.", "values": {"filled_shells": {"Mn 3d": {"electrons_per_atom": 5.9, "centre_eV": -2.96, "lower_mark_eV": -5.1, "upper_mark_eV": -1.2}, "Si 3p": {"electrons_per_atom": 3.0, "centre_eV": -5.55, "lower_mark_eV": -9.9, "upper_mark_eV": -2.1}}, "states_at_the_fermi_level_per_eV_per_atom": 0.3, "mean_states_per_eV_per_atom_in_ranges_from_the_fermi_level": {"−1.5 to 0 eV": 0.45, "−0.3 to 0 eV": 0.13, "0 to 0.3 eV": 1.33, "0 to 1.5 eV": 1.05}, "shares_at_the_fermi_level_percent": {"Mn 3d": 85, "Si 3p": 5, "the rest": 10}, "states_at_the_fermi_level_per_eV_per_atom_of_its_element": {"Mn 3d": 0.39, "Si 3p": 0.045}}, "structure": {"cell": {"a": 2.642, "c": 10.293}, "sites": [["Mn", "4e", 0, 0, 0.3421], ["Si", "2a", 0, 0, 0]], "relaxed_in": "r²SCAN", "starting_structure": "a calculated one from the Alexandria database"}, "ground_state": {"method": "r²SCAN", "program": "our DFT code", "energy_above_hull_meV_per_atom": 141, "magnetic_order": "antiferromagnetic"}, "notes_on_the_results": {"notes": ["Within 1.5 eV of the Fermi level the density of states, per eV and atom and averaged over about 0.1 eV, is highest (1.83) at +1.30 eV. Within 1.5 eV of the Fermi level it is lowest (0.12) at −0.15 eV.", "The remaining notes are on the crystal's structure and ground state.", "The crystal's relaxation moved far from the starting structure.", "Another structure of this formula, one built by analogy with a form of Ni₂Si, in space group Pnma, lies 63 meV per atom below the crystal."]}, "run_times": {"this_property": ["Our DFT code, r²SCAN single point with density of states (3 atoms, 14×14×14 k-mesh, 26×26×26 k-mesh for the density of states, spin-polarised): 22 s on 16 vCPUs (AMD EPYC)."]}}